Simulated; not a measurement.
{"fragment": "Ni(dmap)2", "formula": "NiC10H24N2O2", "covered_by": "H*, 4 in the cell, or 2.6 a nm²", "abbreviations": {"dmap": "1-dimethylamino-2-propoxide, C5H12NO"}, "face": "NiSi(111)", "about": "Part of a network of reactions for the thermal atomic layer deposition of NiSi on itself. The slab was cut from the crystal at rev-vdW-DF2's lattice (a = 5.156, b = 3.364, c = 5.600 Å), and is 8.2 Å thick, with its lowest 57% of atoms held and Ni and Si outermost. In rev-vdW-DF2 it had the lowest surface energy, by only 1 to 3%, of 39 endings of 9 low-index faces that aren't polar, each in its smallest cell, at chemical potentials midway between those of the film's equilibria with its two neighbouring solids. In rev-vdW-DF2's tests of this slab with Cl, CO and an adatom, a finer k-mesh than the energies' moved an energy of adsorption by up to 0.01 eV (0.8%), a wider cell (where the site was the same) by 0.009 eV (0.7%), and more held layers by 0.03 eV (2.3%), where the percentages are of those energies' mean size.", "method": "Plane-wave PAW DFT in our DFT code. rev-vdW-DF2 made the structures and vibrations, from starts that learned potentials proposed, and r²SCAN+rVV10, optB88-vdW and RPBE are single points on those structures. optB88-vdW is close kin to rev-vdW-DF2, so their agreement shows little. RPBE has no dispersion, so it binds large fragments too weakly, to the slab and to each other. A star marks what is adsorbed. Energies are electronic, with no zero-point energy unless they say so. PET-MAD ran with D3 dispersion. The slab is Ni56Si64, with its lowest 68 atoms held, in a cell of 1.54 nm² by 27.5 Å, with a dipole correction. Its k-mesh is 2×2 shifted for structures and 3×3 shifted for energies, which are extrapolated from a Gaussian smearing of 0.2 eV. Each energy had a search for lower electronic states. rev-vdW-DF2's also tested for a magnet, and the other methods have spin only where it found one. In a bond or a structure the slab's atoms are marked (s) and the layer's (l), and z is from the slab's highest atom under the layer alone. Atoms count as bonded within 1.22 times the sum of their covalent radii plus 0.1 Å, and hollows of different stacking aren't told apart. Wavenumbers are with the slab held still, so by the reduced mass the stretch of a bond to one of its atoms is too low, by up to about half where that atom is much the lighter. The layer is held still too, so the stretch of a heavy atom's bond to one of its light atoms can be several times too low. The layer's copies are spectators, and whatever the equation names is added to them. Every structure has that same count, which stay whole on the slab but are arranged anew, and its energy is taken against the layer alone, as its own search arranged it, which needn't be the lowest way. What is added can squeeze the spectators into the rest of a small cell, which can cost more than on a wide face at this coverage. Only a metal atom that is added, bare or in a complex, may bond to spectators, and not if one of its ligands is their like. Any other bond to one counts as another species, and so as another step. Whether such a layer would form, or last at a process's temperature, isn't tested here.", "the_layer_alone_in_rev-vdW-DF2": {"copies_by_their_bonds": {"H to 1 Si": 4}}, "known_errors": ["Against 9 binding energies of H, O and small molecules on Ru, Rh and Ir, derived from measurements, the mean absolute error was 0.33 eV (29% of the mean size) in rev-vdW-DF2, 0.49 (43%) in r²SCAN+rVV10, 0.33 (29%) in optB88-vdW and 0.29 (25%) in RPBE. In rev-vdW-DF2, all of them were too strong. RPBE's error is mostly that of NH₃ and two alkanes, which it binds too weakly or not at all. In rev-vdW-DF2, 7 differences between them of over 0.2 eV (0.61 on average) were 25% off, and 100% had the right sign. So rev-vdW-DF2 missed our pass mark (0.2 eV and 25%, with differences under 50% off and 85% right in sign). Trends between faces are barely tested. No measured case had a halogen, a precursor or a large ligand, or was on Mo or a compound.", "In all 26 whole reactions that were checked against tabulated enthalpies (of metal halides, carbonyls and RuO₄), all four methods put the way from the gaseous precursor to the film too far uphill, by a mean 1.6 to 1.9 eV a molecule (47% to 57% of the mean size). Their spread doesn't show this error, and how it's shared among the steps is unknown.", "That check is of clean faces. Among spectators only two values were checked, water's binding among O on Ru and CO's barrier to burning among O on Rh (with 0.44 of a layer, against the measured 0.5), and the mean absolute error was 0.18 eV (20% of the mean size) in rev-vdW-DF2, 0.33 (37%) in r²SCAN+rVV10, 0.18 (21%) in optB88-vdW and 0.27 (30%) in RPBE. These are too few for a pass.", "A lower arrangement may exist. A fragment that is no step's reactant has seldom had such a start.", "Of 161 random states and tops on covered faces, a search twice as long from another seed found one lower by over 0.1 eV for 29 (18%), by 1.12 eV at most, and only a higher one for 25. It found one for 1 of the 2 that had none.", "In 14 random cases with no spin in the narrower cells, VASP's r²SCAN+rVV10 gave the saddles' heights over their two ends within 0.008 eV of this program's on average (1.0% of their mean size), and 0.04 eV at worst."], "search": "The learned potential PET-MAD relaxed 56 starts, and then 48 changes to the lowest. The starts brought the free molecule down onto the layer or into a hole in it, or took its poses from the clean face, so a lower form may lie behind a barrier. One more had DFT's state on the clean face, held while the spectators settled. Another learned potential relaxed the lowest again. DFT relaxed 7 of the proposed structures.", "reaction": "Ni(dmap)2(g) → Ni(dmap)2*", "its_energy_eV": {"covered": {"rev-vdW-DF2": -3.99, "r²SCAN+rVV10": -4.28, "optB88-vdW": -4.14, "RPBE": -1.88, "range": "2.40 eV, 67% of their mean size (0.29 eV without RPBE)", "signs": "agree"}, "clean": {"rev-vdW-DF2": -4.71, "r²SCAN+rVV10": -5.07, "optB88-vdW": -4.87, "RPBE": -2.73}}, "rise_from_the_clean_face_eV": {"rev-vdW-DF2": 0.73, "r²SCAN+rVV10": 0.79, "optB88-vdW": 0.73, "RPBE": 0.85, "range": "0.12 eV, 15% of their mean size (0.06 eV without RPBE)", "signs": "agree"}, "entrance": "PET-MAD pressed the molecule through the layer onto the slab and lifted it off in several ways, and DFT relaxed only the highest point of the lowest one or two, with the height of its centre held and springs that keep its bonds from stretching far, which can raise it. A point whose layer then moved by over 0.8 Å is passed over, so the easiest way in may be lower. It lay 3.0 Å from the slab, and at -0.50 eV against the free molecule in rev-vdW-DF2. So no clear barrier over the gas was seen, but the potential may hide one further in.", "in_rev-vdW-DF2": {"bonded": "Ni to 2 Ni and 3 Si; O to 1 Si (×2)", "bonded_on_the_clean_face": "Ni to 2 Ni and 3 Si; O to 1 Si (×2)", "bonds_to_the_slab_Å": {"Ni1–Si(s)": [2.15, 2.25, 2.57], "Ni1–Ni(s)": [2.66, 2.72], "O8–Si(s)": [1.7], "O27–Si(s)": [1.68]}, "own_bonds_Å": {"C2–C6": 1.52, "Ni1–O8": 2.18, "C6–O8": 1.46, "C6–C9": 1.53, "C9–N12": 1.46, "N12–C13": 1.46, "N12–C17": 1.46, "C21–C25": 1.52, "C25–O27": 1.44, "C25–C28": 1.54, "Ni1–N31": 2.09, "C28–N31": 1.5, "N31–C32": 1.48, "N31–C36": 1.49}, "bader_charge_e": -1.58, "bader_charges_e": {"Ni1": -0.06, "C2": 0.03, "C6": 0.45, "O8": -1.33, "C9": 0.34, "N12": -0.95, "C13": 0.33, "C17": 0.32, "C21": 0.03, "C25": 0.48, "O27": -1.33, "C28": 0.27, "N31": -0.92, "C32": 0.3, "C36": 0.28}, "work_function_eV": {"the_layer_alone": 4.91, "with_it": 3.61}, "to_the_nearest_spectators_Å": ["H7–H(l) 2.33", "H16–H(l) 2.51", "H38–H(l) 3.23"], "structure_Å": "Ni1 0.00 0.00 1.07; C2 2.78 1.61 3.56; H3 3.61 1.80 4.26; H4 2.65 2.49 2.92; H5 1.87 1.46 4.16; C6 3.10 0.40 2.70; H7 4.05 0.57 2.18; O8 2.08 0.28 1.66; C9 3.19 -0.92 3.47; H10 3.54 -0.72 4.51; H11 2.18 -1.35 3.55; N12 4.04 -1.90 2.81; C13 3.68 -3.27 3.16; H14 2.65 -3.47 2.85; H15 3.79 -3.48 4.25; H16 4.34 -3.97 2.61; C17 5.45 -1.65 3.08; H18 5.68 -1.74 4.17; H19 5.74 -0.64 2.75; H20 6.08 -2.37 2.54; C21 -2.74 -3.05 3.76; H22 -2.73 -4.13 3.54; H23 -1.96 -2.84 4.50; H24 -3.72 -2.80 4.19; C25 -2.54 -2.27 2.46; H26 -1.59 -2.57 1.99; O27 -3.64 -2.63 1.60; C28 -2.56 -0.74 2.64; H29 -3.15 -0.47 3.53; H30 -3.06 -0.29 1.76; N31 -1.22 -0.06 2.76; C32 -0.45 -0.66 3.86; H33 -1.04 -0.67 4.80; H34 -0.16 -1.69 3.60; H35 0.45 -0.07 4.03; C36 -1.50 1.36 3.11; H37 -0.55 1.92 3.17; H38 -2.12 1.82 2.33; H39 -2.02 1.42 4.08; Ni(s) 0.65 0.19 -1.57; Si(s) -0.50 1.74 -0.27; Si(s) -1.03 -1.14 -0.43; Ni(s) 1.04 -2.04 -0.28; Si(s) 2.35 -0.08 0.03; Si(s) -3.47 -3.14 0.01; H(l) 4.63 2.59 1.18; H(l) 3.22 -5.92 1.48; H(l) -4.95 3.13 1.48"}, "notes_on_the_results": {"doubts": ["In rev-vdW-DF2 1 of 6 starts of Ni(dmap)2* on the clean face didn't stay as they were. The lowest of those became Ni(dmap)* + dmap*, 0.53 eV above the given state, which may be short-lived."]}, "run_times": ["a search for a fragment's layers with the learned potential PET-MAD (157 atoms): 5,716 s on 16 vCPUs (Intel Xeon).", "anneals by molecular dynamics, and relaxations with a learned potential, and not DFT (124 atoms): 100 s on one shared H100.", "relaxations with a learned potential, and not DFT, 2 runs (124 to 163 atoms): 1 to 2 s each on one shared H100.", "rev-vdW-DF2 relaxation of a slab in our DFT code, 11 runs (124 to 163 atoms): 77 to 1,754 s each on 16 vCPUs (AMD EPYC, Intel Xeon).", "rev-vdW-DF2 single point on a slab in our DFT code, with a search for lower electronic states, 6 runs (124 to 163 atoms): 57 to 750 s each on 16 vCPUs (AMD EPYC, Intel Xeon).", "a search for a fragment's poses with the learned potential PET-MAD (159 atoms): 4,550 s on 16 vCPUs (Intel Xeon).", "a search for a fragment's poses among spectators with the learned potential PET-MAD (163 atoms): 1,862 s on 16 vCPUs (Intel Xeon).", "a search for spectators' places around a held fragment with the learned potential PET-MAD (163 atoms): 151 s on 16 vCPUs (Intel Xeon).", "r²SCAN+rVV10 single point on a slab in our DFT code, with a search for lower electronic states, 3 runs (124 to 163 atoms): 301 to 658 s each on 16 vCPUs (AMD EPYC, Intel Xeon).", "optB88-vdW single point on a slab in our DFT code, with a search for lower electronic states, 3 runs (124 to 163 atoms): 85 to 157 s each on 16 vCPUs (AMD EPYC, Intel Xeon).", "RPBE single point on a slab in our DFT code, with a search for lower electronic states, 3 runs (124 to 163 atoms): 77 to 105 s each on 16 vCPUs (AMD EPYC, Intel Xeon).", "rev-vdW-DF2 force constants of an adsorbate by finite differences in our DFT code, 7 runs (163 atoms): 961 to 3,687 s each on 16 vCPUs (AMD EPYC, Intel Xeon).", "rev-vdW-DF2 relaxation with a molecule's height held in our DFT code, with the learned potential PET-MAD choosing the steps, 2 runs (163 atoms): 965 to 1,297 s each on 16 vCPUs (AMD EPYC, Intel Xeon).", "rev-vdW-DF2 single point on a slab in our DFT code, with a search for lower electronic states (163 atoms): 275 s on 32 vCPUs (AMD EPYC).", "r²SCAN+rVV10 single point on a slab in our DFT code, with a search for lower electronic states (163 atoms): 1,733 s on 32 vCPUs (Intel Xeon).", "optB88-vdW single point on a slab in our DFT code, with a search for lower electronic states (163 atoms): 294 s on 32 vCPUs (AMD EPYC).", "RPBE single point on a slab in our DFT code, with a search for lower electronic states (163 atoms): 342 s on 32 vCPUs (AMD EPYC)."]}